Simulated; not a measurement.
{"formula": "SrMg4Al", "space_group": "Pmma", "property": "relaxed structure and formation energy", "method": {"name": "r²SCAN", "program": "dft", "known_error": "On alloys and other crystals with few anions or none in our tests, it missed measured formation enthalpies by 0.05 eV per atom and volumes by 1.5% on average. Its competing phases and elements may have used any of our builds. Put on one zero, their energies agreed within 0.13 meV per atom in nine of ten, but about one magnetic run in fifty ended in another state."}, "notes": ["A learned potential took the relaxation's first steps, and DFT finished it. No distortion of lower symmetry was looked for, except any that an order of spins or orbitals brings, so the crystal may be unstable against one.", "The hull is built from a list of measured and predicted phases of these elements, in the same method. Most of those were relaxed by a learned potential and then loosely by DFT, which in a few left the potential's cell as it was.", "The states at the Fermi level are averaged over about 0.1 eV.", "A label such as Mg1 counts that element's sites, in the structure's order.", "The formation energy is relative to fcc Sr (ferromagnetic in r²SCAN, unlike the real metal; the moments lower that metal by about 8 meV per Sr atom), hcp Mg and fcc Al.", "Our list of phases has no other structure of this formula, so none was compared."], "values": {"formation_energy_eV_per_atom": -0.069, "energy_above_hull_meV_per_atom": 47, "cohesive_energy_eV_per_atom": 2.11, "band_gap_eV": 0.0, "states_at_fermi_level_per_eV_per_atom": 0.34, "unenhanced_sommerfeld_coefficient_mJ_per_K2_per_mol_of_atoms": 0.81, "density_g_per_cm3": 2.22, "volume_Å3_per_atom": 26.42, "magnetic_order": "none", "dimensions_of_bonding": 3, "is_polar": false, "nearest_neighbours_Å": {"Mg–Al": 2.74, "Sr–Al": 3.27}, "neighbours": {"Sr": "1 Al at 3.27 Å and 12 Mg at 3.58 to 3.80 Å", "Mg1": "2 Al at 2.74 Å (180° apart), 8 Mg (4 at 3.16 and 4 at 3.37 Å) and 2 Sr at 3.74 Å", "Mg2": "2 Al at 3.04 Å, 8 Mg (6 at 3.16 and 2 at 3.42 Å) and 2 Sr at 3.59 Å [distorted cuboctahedron]", "Mg3": "2 Al at 2.90 Å, 6 Mg at 3.16 to 3.42 Å and 4 Sr (2 at 3.58 and 2 at 3.80 Å)", "Al": "8 Mg (2 at 2.74, 4 at 2.90 and 2 at 3.04 Å) and 1 Sr at 3.27 Å"}, "lowest_mixture_of_other_formulas": [{"formula": "Sr2Mg17", "space_group": "P6_3/mmc", "share_of_atoms": 0.707, "formation_energy_eV_per_atom": -0.053, "structure_is_from": "the Materials Project"}, {"formula": "SrAl2", "space_group": "Imma", "share_of_atoms": 0.25, "formation_energy_eV_per_atom": -0.3, "structure_is_from": "the Materials Project"}, {"formula": "Sr6Mg23", "space_group": "Fm-3m", "share_of_atoms": 0.043, "formation_energy_eV_per_atom": -0.082, "structure_is_from": "the Materials Project"}], "energy_above_that_mixture_meV_per_atom": 47}, "structure": {"cell": {"a": 8.598, "b": 4.585, "c": 8.041}, "sites": [["Sr", "2e", 0.25, 0, 0.3808], ["Mg", "2a", 0, 0, 0], ["Mg", "2f", 0.25, 0.5, 0.0364], ["Mg", "4j", 0.0615, 0.5, 0.6996], ["Al", "2e", 0.25, 0, 0.7878]], "relaxed_in": "r²SCAN", "before_relaxation": {"source": "a calculated one from the Alexandria database", "space_group": "Pmma", "cell": {"a": 8.69, "b": 4.559, "c": 8.049}, "sites": [["Sr", "2e", 0.25, 0, 0.3803], ["Mg", "2a", 0, 0, 0], ["Mg", "2f", 0.25, 0.5, 0.0384], ["Mg", "4j", 0.0604, 0.5, 0.6972], ["Al", "2e", 0.25, 0, 0.7884]]}}, "notes_on_the_results": {"notes": ["No moments survive from a start with parallel spins."]}, "run_times": {"relaxation_and_ground_state": ["The learned potential PET-MAD, first guess at the structure, which DFT may not use (12 atoms): 12 s on 4 vCPUs (AMD EPYC).", "r²SCAN single point, 3 runs (12 atoms): from 9 s (108 k-points, light settings) to 21 s (108 k-points, spin-polarised, light settings) on 4 vCPUs (AMD EPYC), summing to 51 s.", "r²SCAN single point (12 atoms, 300 k-points): 10 s on 16 vCPUs (AMD EPYC).", "r²SCAN relaxation, 2 runs (12 atoms): 12 s (128 k-points, 4 steps) and 15 s (300 k-points, 5 steps) on 16 vCPUs (AMD EPYC).", "r²SCAN single point with band energies (12 atoms, 160 k-points, bands at 156 k-points): 11 s on 16 vCPUs (AMD EPYC).", "Together these used 17 vCPU-minutes."]}}